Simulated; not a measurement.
{"formula": "AgPdInO4", "space_group": "Imma", "property": "orbital make-up of the electronic states", "method": {"name": "r²SCAN, with Löwdin's projections of the states", "program": "our DFT code", "known_error": "In our tests on 61 crystals, our DFT code and VASP agreed within 0.05 eV on a centre and 1 point on a share nine times in ten, but another choice of orbitals often changes a share by 10 to 60% of itself, and typically moves a centre by 0.1 eV, or by 0.3 for an early metal's d and 0.7 for a metal's p."}, "notes": ["Our DFT code projects the states on free atoms' orbitals, made orthogonal by Löwdin's method, and our own script averages over energy, so counts and shares are approximate.", "A shell's centre is the mean energy of the middle 80% of its filled states, over all its element's atoms, and its marks are the means around their 10% and 90% points. Its count includes its share of the bonds, so a formally empty shell has one too.", "What a shell has below the lowest energy that is counted, as in the 2s bands of N, O and F, is left out, so its count can be short.", "Energies are from the valence-band top, and states are counted down to −12 eV, or −17 for In 5s. A shell may have gaps between its marks, so its centre is a mean and needn't be a level. Weight in a distant band can pull a mark far out, and the centre too.", "The shares of the highest filled and the lowest empty state are means over any states that are degenerate with them. Those within 0.3 eV can differ, since a flatter band nearby can outweigh that state.", "The rest of the states lies in shells that aren't named, such as most elements' outer s, or in no orbital, as between the atoms. Most metals' empty p shells aren't projected on, so their neighbours' counts and shares take in part of that weight.", "These states are calculated without spin–orbit coupling, which would split In 5p.", "The remaining notes are on the crystal's structure and ground state.", "r²SCAN puts Cu's and Ag's filled d levels too high, so such a compound's gap is typically 0.8 to 1.5 eV too narrow, and can close."], "structure": {"cell": {"a": 6.193, "b": 6.57, "c": 9.075}, "sites": [["Ag", "4e", 0, 0.25, 0.6389], ["Pd", "4c", 0.25, 0.25, 0.25], ["In", "4a", 0, 0, 0], ["O", "8h", 0, 0.0499, 0.242], ["O", "8i", 0.2257, 0.25, 0.027]], "relaxed_in": "r²SCAN", "starting_structure": "a calculated one from the Alexandria database"}, "values": {"filled_shells": {"Ag 4d": {"electrons_per_atom": 9.8, "centre_eV": -2.01, "lower_mark_eV": -4.0, "upper_mark_eV": -0.6}, "Pd 4d": {"electrons_per_atom": 7.9, "centre_eV": -4.1, "lower_mark_eV": -6.6, "upper_mark_eV": -1.5}, "In 5s": {"electrons_per_atom": 0.6, "centre_eV": -5.29, "lower_mark_eV": -6.8, "upper_mark_eV": -2.2}, "In 5p": {"electrons_per_atom": 0.7, "centre_eV": -4.15, "lower_mark_eV": -6.4, "upper_mark_eV": -1.5}, "O 2p": {"electrons_per_atom": 4.9, "centre_eV": -3.63, "lower_mark_eV": -6.3, "upper_mark_eV": -0.9}}, "shares_within_0.3_eV_of_the_valence_band_top_percent": {"O 2p": 52, "Ag 4d": 37, "Pd 4d": 8, "the rest": 3}, "shares_within_0.3_eV_of_the_conduction_band_bottom_percent": {"Pd 4d": 38, "O 2p": 22, "In 5p": 12, "Ag 4d": 9, "the rest": 20}, "shares_of_the_highest_filled_state_percent": {"O 2p": 56, "Ag 4d": 32, "Pd 4d": 9, "the rest": 3}, "shares_of_the_lowest_empty_state_percent": {"Pd 4d": 38, "O 2p": 16, "In 5p": 13, "Ag 4d": 10, "the rest": 21}}, "ground_state": {"method": "r²SCAN", "program": "our DFT code", "energy_above_hull_meV_per_atom": 74, "magnetic_order": "none"}, "run_times": {"this_property": ["Our DFT code, r²SCAN single point with density of states (14 atoms, 7×7×7 k-mesh, 12×12×12 k-mesh for the density of states): 33 s on 16 vCPUs (AMD EPYC)."]}}